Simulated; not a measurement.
{"formula": "ZnMo2O4", "space_group": "Fd-3m", "property": "magnetic ordering temperature, exchange couplings and magnons", "method": {"name": "r²SCAN linear response, with a classical Monte Carlo", "program": "The DFT code and UppASD 6.0.2", "known_error": "On insulators it came within a fifth of the measured ordering temperature for 10 of 16 in our first test, but within a quarter for only 3 of 11 in a second, where it gave 0.5 to 5 times the measured one."}, "notes": ["These values belong to the calculated collinear order, which may well not be the real one, and another order would have others.", "The spins are turned slightly, with all the electrons free to relax, and the energy is mapped on E = −Σ J e·e over pairs of unit vectors, so a positive J favours parallel spins.", "The response is on a k-mesh of 64 points, with 292 empty bands and a smearing of 0.05 eV.", "The response leaves out the U with which the crystal was relaxed.", "The model leaves out anisotropy, which can hold a collinear order against a small gain.", "The Curie–Weiss temperature is much rougher than an ordering temperature, and can have the wrong sign where couplings compete.", "A coupling's neighbours are the number of such pairs that an atom of its first site has, on average.", "With the same couplings, quantum spins S would have mean-field and Curie–Weiss temperatures (S + 1)/S times as large as these classical ones.", "The remaining notes are on the crystal's structure and ground state.", "The gap in r²SCAN+U may be too narrow, but a U on Mo or W can also open a gap in a crystal that is really a metal.", "r²SCAN+U can choose the wrong magnetic order, or give one to a crystal that really has none."], "caution": "Some of these results are doubtful; see the notes after them.", "structure": {"origin_choice": 2, "cell": {"a": 8.763}, "sites": [["Zn", "8a", 0.125, 0.125, 0.125], ["Mo", "16d", 0.5, 0.5, 0.5], ["O", "32e", 0.2558, 0.2558, 0.2558]], "relaxed_in": "r²SCAN+U (U = 2.7 eV on Mo)", "starting_structure": "a calculated one from the Alexandria database"}, "values": {"neel_temperature_K": null, "mean_field_temperature_K": null, "curie_weiss_temperature_K": -1860, "model_keeps_the_order": false, "magnon_bandwidth_meV": null, "mean_spins_with_what_they_induce_μB": {"Mo": 2.5}, "chief_couplings": [{"pair": "Mo–Mo", "distance_Å": 3.1, "neighbours": 2, "spins": "opposed", "J_meV": -124.2}, {"pair": "Mo–Mo", "distance_Å": 3.1, "neighbours": 4, "spins": "half opposed", "J_meV": -62.8}, {"pair": "Mo–Mo", "distance_Å": 5.37, "neighbours": 2, "spins": "parallel", "J_meV": -3.8}, {"pair": "Mo–Mo", "distance_Å": 5.37, "neighbours": 4, "spins": "parallel", "J_meV": -1.7}, {"pair": "Mo–Mo", "distance_Å": 5.37, "neighbours": 6, "spins": "67% opposed", "J_meV": -0.3}, {"pair": "Mo–Mo", "distance_Å": 6.2, "neighbours": 6, "spins": "67% opposed", "J_meV": 6.3}, {"pair": "Mo–Mo", "distance_Å": 6.2, "neighbours": 6, "spins": "67% opposed", "J_meV": -0.5}]}, "ground_state": {"method": "r²SCAN+U", "program": "dft", "energy_above_hull_meV_per_atom": 0, "magnetic_order": "antiferromagnetic"}, "notes_on_the_results": {"notes": ["In this calculation it is an insulator.", "All of one atom's couplings add up to: Mo +266 meV. In such a sum each counts as positive where it favours this order. The model fades them out between 7 and 14 Å, and each sum is of the faded ones, though the chief couplings are given whole. Pairs that the crystal's symmetry relates have different couplings in this order, which no Heisenberg model on a rigid lattice would give. One cause may be that the order strains the cell, so that the pairs' lengths differ from those listed by up to 0.07 Å. The couplings are therefore averaged for all but the magnons, and then add up to: Mo +151 meV. In the model, parallel spins lie 316 meV per spin above this order, with the structure held.", "Cooled in UppASD, the model ends in another collinear order, 27 meV per spin below this order. That gain is 26.6% of the cooled state's energy. In that state the Mo–Mo pairs at 3.10 Å that are opposed in this order have a mean cosine of −0.50, and the Mo–Mo pairs at 3.10 Å that are parallel in this order have a mean cosine of 0.00.", "In a classical Monte Carlo (UppASD) the cooled state orders at 219 K, against 796 K in mean field. Since that state isn't the collinear order that was calculated, neither of its temperatures is given as a value. Couplings from small turns may not hold so far from the calculated order, so they suggest only that turning some spins would lower it.", "The remaining notes are on the crystal's structure and ground state.", "In its magnetic order, a distortion strains the crystal by up to 0.9% and shifts atoms by up to 0.04 Å, which is averaged out in the structure that is given.", "A U works against bonds between atoms of Mo or W, and favours moments in their place. In this crystal, atoms of Mo or W have moments, and their polyhedra share edges or faces. Not all such neighbours really bond. But if these do, their moments, their couplings and the gap may be false, and a form with shorter bonds may be more stable. An oxide may also seem much more stable than it is: of 36 with such moments, the U lowered the energy above the hull in 28, and by over 100 meV per atom in 11."]}, "run_times": {"this_property": ["r²SCAN single point (28 atoms, 75 k-points, spin-polarised, light settings): 11 s on 16 vCPUs (Intel Xeon).", "r²SCAN single point with exchange couplings (28 atoms, 64 k-points, spin-polarised): 6.2 min on 16 vCPUs (AMD EPYC).", "UppASD, classical Heisenberg Monte Carlo temperature scan with the model's ground state and spin waves (8 spins and 1,128 couplings per cell, supercells of some thousands of spins): 56 s on 16 vCPUs (AMD EPYC).", "Together these used 2.0 vCPU-hours."]}}